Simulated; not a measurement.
{"formula": "AgZn2InTe4", "space_group": "I-42m", "property": "phonon spectrum", "method": {"name": "harmonic phonons by finite displacements in r²SCAN+rVV10", "program": "The DFT code for the forces and phonopy 4.13 for the interpolation, with our own scripts for the force constants and sums", "known_error": "In our tests of r²SCAN on insulators without moments, the highest optical frequency at Γ, without any longitudinal shift, was typically 1.3% from the measured one (91 crystals) and the entropy at 298 K 1.2% (62), with nine in ten within about 6 and 4%, but one soft polar mode was 30% too low."}, "notes": ["The force constants are from frozen waves at 4 distinct wavevectors, on a superlattice that is at least 12 Å across.", "The LO–TO splitting is from Born charges and ε∞ found by perturbation theory with r²SCAN.", "The optical frequencies at Γ are without the shift of the longitudinal modes.", "The sums over the modes are given whether or not the crystal survives to each temperature, and leave out anharmonicity and thermal expansion.", "An instability between the calculated wavevectors could be missed, as could a weak one to a uniform strain.", "The Debye temperature is that of a Debye spectrum with the same mean frequency, and can lie far from the usual one, which rests on the sound waves.", "The dispersion's lines are in the reciprocal axes of the conventional cell, and run from Γ up to the wave that doubles the primitive cell. A point with * is interpolated, which is least sure for the lowest branches, and can make a real mode imaginary. At ζ = 0 the longitudinal modes have their shift for that direction.", "Wavevectors q are in the reciprocal axes of the conventional cell.", "The values leave out spin–orbit coupling.", "The remaining notes are on the crystal's structure and ground state.", "r²SCAN+rVV10 puts Cu's and Ag's filled d levels too high, so such a compound's gap is typically 0.6 to 1.1 eV too narrow, and can close.", "With spin–orbit coupling a gap in r²SCAN+rVV10 is usually too narrow, so it needn't be nearer the real one than the gap without."], "values": {"has_imaginary_modes": false, "highest_frequency_cm-1": 193, "optical_frequencies_at_gamma_cm-1": [40, 40, 55, 60, 60, 62, 125, 125, 127, 128, 135, 140, 166, 166, 168, 171, 171, 172, 172, 172, 181], "highest_longitudinal_frequency_at_gamma_cm-1": 193, "frequencies_at_zone_boundary_cm-1": {"q = (1/2, 1/2, 0)": [31, 33, 34, 36, 38, 43, 57, 60, 102, 106, 112, 124, 134, 142, 149, 166, 167, 170, 170, 173, 173, 173, 176, 181], "q = (0, 0, 1)": [34, 34, 40, 40, 41, 45, 45, 52, 80, 89, 128, 128, 135, 142, 146, 161, 168, 168, 170, 170, 178, 178, 186, 187], "q = (1/2, 0, 1/2)": [37, 38, 40, 47, 52, 53, 63, 64, 88, 90, 113, 121, 136, 137, 140, 160, 162, 170, 171, 175, 175, 177, 184, 186]}, "dispersion_cm-1": {"(ζ, 0, 0)": {"ζ = 0": [0, 0, 0, 40, 40, 55, 60, 60, 62, 125, 126, 127, 128, 135, 140, 166, 168, 168, 171, 171, 172, 172, 181, 192], "ζ = 1/4*": [23, 27, 41, 44, 44, 53, 54, 61, 64, 114, 118, 132, 133, 135, 136, 161, 167, 170, 172, 173, 173, 176, 179, 190], "ζ = 1/2*": [37, 39, 40, 43, 51, 57, 62, 64, 82, 98, 107, 129, 129, 139, 140, 161, 161, 171, 172, 175, 176, 177, 181, 186], "ζ = 3/4*": [37, 37, 40, 46, 47, 52, 52, 56, 84, 93, 114, 128, 131, 142, 144, 160, 169, 170, 172, 173, 176, 180, 182, 183], "ζ = 1": [34, 34, 40, 40, 41, 45, 45, 52, 80, 89, 128, 128, 135, 142, 146, 161, 168, 168, 170, 170, 178, 178, 186, 187]}, "(ζ, ζ, 0)": {"ζ = 0": [0, 0, 0, 40, 40, 55, 60, 60, 62, 125, 126, 127, 128, 135, 140, 166, 168, 168, 171, 171, 172, 172, 181, 192], "ζ = 1/8*": [15, 20, 32, 41, 44, 54, 56, 59, 64, 117, 122, 132, 132, 133, 138, 163, 169, 170, 170, 172, 173, 174, 179, 191], "ζ = 1/4*": [26, 37, 42, 42, 49, 51, 55, 62, 65, 110, 120, 126, 135, 136, 140, 162, 168, 170, 171, 172, 175, 176, 178, 186], "ζ = 3/8*": [33, 36, 37, 38, 45, 48, 53, 59, 86, 111, 117, 122, 135, 140, 145, 164, 168, 171, 171, 172, 173, 175, 180, 180], "ζ = 1/2": [31, 33, 34, 36, 38, 43, 57, 60, 102, 106, 112, 124, 134, 142, 149, 166, 167, 170, 170, 173, 173, 173, 176, 181]}, "(0, 0, ζ)": {"ζ = 0": [0, 0, 0, 40, 40, 55, 60, 60, 62, 125, 125, 127, 128, 138, 140, 166, 166, 168, 171, 171, 172, 172, 179, 193], "ζ = 1/4*": [12, 12, 22, 41, 41, 53, 58, 58, 61, 126, 126, 127, 128, 131, 145, 167, 167, 167, 171, 171, 173, 173, 179, 192], "ζ = 1/2*": [23, 23, 41, 41, 43, 49, 52, 52, 57, 116, 127, 127, 130, 134, 148, 165, 168, 168, 170, 170, 175, 175, 181, 191], "ζ = 3/4*": [31, 31, 41, 41, 43, 47, 47, 53, 65, 102, 128, 128, 134, 139, 147, 163, 168, 168, 170, 170, 177, 177, 184, 189], "ζ = 1": [34, 34, 40, 40, 41, 45, 45, 52, 80, 89, 128, 128, 135, 142, 146, 161, 168, 168, 170, 170, 178, 178, 186, 187]}}, "density_of_states": {"bin_width_cm-1": 10, "percent_of_modes": [0, 0, 1, 9, 11, 9, 3, 1, 1, 2, 3, 5, 4, 8, 5, 0, 10, 21, 6, 0]}, "mean_frequency_cm-1": 115, "mean_frequency_by_element_cm-1": {"Ag": 84, "Zn": 133, "In": 119, "Te": 113}, "debye_temperature_of_the_mean_frequency_K": 221, "widest_gap_cm-1": 10, "branch_groups": [{"branches": 15, "range_cm-1": [0, 150], "kinetic_energy_percent": {"Te": 55, "Ag": 20, "Zn": 15}}, {"branches": 9, "range_cm-1": [160, 193], "kinetic_energy_percent": {"Zn": 42, "Te": 41, "In": 17}}], "zero_point_energy_meV_per_atom": 21.4, "vibrational_free_energy_meV_per_atom": {"50 K": 20, "100 K": 12, "200 K": -16, "298 K": -57, "600 K": -224, "1000 K": -506}, "vibrational_entropy_J_per_K_mol_atoms": {"50 K": 8.6, "100 K": 19.5, "200 K": 34.5, "298 K": 44.0, "600 K": 61.2, "1000 K": 73.9}, "isochoric_heat_capacity_J_per_K_mol_atoms": {"50 K": 11.8, "100 K": 19.4, "200 K": 23.3, "298 K": 24.2, "600 K": 24.7, "1000 K": 24.9}, "isochoric_specific_heat_at_298_K_J_per_g_K": 0.224, "mean_on_site_force_constant_N_per_m": {"Ag": 58, "Zn": 79, "In": 121, "Te": 117}, "rms_displacement_along_one_axis_at_298_K_Å": {"Ag": 0.158, "Zn": 0.135, "In": 0.124, "Te": 0.118}, "rms_displacement_along_one_axis_at_0_K_Å": {"Ag": 0.051, "Zn": 0.052, "In": 0.043, "Te": 0.041}, "rms_displacement_by_axis_at_298_K_Å": {"Ag": {"c": 0.153, "perpendicular to c": 0.161}, "Zn": {"c": 0.136, "perpendicular to c": 0.135}, "In": {"c": 0.117, "perpendicular to c": 0.127}, "Te": {"c": 0.118, "perpendicular to c": 0.117}}}, "structure": {"cell": {"a": 6.259, "c": 12.526}, "sites": [["Ag", "2a", 0, 0, 0], ["Zn", "4d", 0, 0.5, 0.25], ["In", "2b", 0, 0, 0.5], ["Te", "8i", 0.2472, 0.2472, 0.1335]], "relaxed_in": "r²SCAN+rVV10", "starting_structure": "a calculated one from the Materials Project"}, "ground_state": {"method": "r²SCAN+rVV10", "program": "dft", "energy_above_hull_meV_per_atom": 10, "magnetic_order": "none"}, "notes_on_the_results": {"notes": ["The zone's boundary is listed only where a wave doubles the cell. The softest mode there has 45% of its kinetic energy on Te, 36% on Ag and 19% on In, and moves the atoms mostly perpendicular to c. Ag moves furthest."]}, "run_times": {"this_property": ["r²SCAN+rVV10 single point (8 atoms, 128 k-points): 21 s on 4 vCPUs (AMD EPYC).", "r²SCAN+rVV10 single point, 34 runs: from 10 s (8 atoms, 128 k-points) to 38 s (16 atoms, 64 k-points) on 16 vCPUs (AMD EPYC), summing to 11 min.", "r²SCAN DFPT permittivity and Born charges with their ground state (8 atoms, 5×5×5 k-mesh, 7×7×7 k-mesh for the density and further k-points of its own for the field's response): 4.7 min on 4 vCPUs (Intel Xeon 6975P-C).", "phonopy, phonon spectrum and thermal properties from given force constants (8 atoms): 3 s on 4 vCPUs (AMD EPYC).", "phonopy, phonon density of states from given force constants (8 atoms): 2 s on 4 vCPUs (AMD EPYC).", "phonopy, phonon dispersion from given force constants (8 atoms): 2 s on 4 vCPUs (AMD EPYC).", "Together these used 3.3 vCPU-hours."]}}